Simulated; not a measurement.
{"formula": "PdPt6Sn", "space_group": "P4/mmm", "property": "relaxed structure and formation energy", "method": {"name": "r²SCAN", "program": "our DFT code", "known_error": "On alloys and other crystals with few anions or none in our tests, it missed measured formation enthalpies by 0.05 eV per atom and volumes by 1.5% on average. Its competing phases and elements may have used any of our builds. Put on one zero, their energies agreed within 0.13 meV per atom in nine of ten, but about one magnetic run in fifty ended in another state."}, "notes": ["A learned potential took the relaxation's first steps, and DFT finished it. No distortion of lower symmetry was looked for, except any that an order of spins or orbitals brings, so the crystal may be unstable against one.", "The values with spin–orbit coupling rest on a further run, with no atom moved. All the others leave it out. In our tests on six compounds, our DFT code and VASP differed by 0.01 eV per atom on average in the coupling's effect on the formation energy.", "The hull is built from a list of measured and predicted phases of these elements, in the same method. Most of those were relaxed by a learned potential and then loosely by DFT, which in a few left the potential's cell as it was.", "In our tests the cohesive energies of 22 transition metals missed by 0.4 eV per atom on average, and a compound carries its elements' errors in proportion.", "The states at the Fermi level are averaged over about 0.1 eV.", "A label such as Pt1 counts that element's sites, in the structure's order.", "The formation energy is relative to fcc Pd (ferromagnetic in r²SCAN, unlike the real metal; the moments lower that metal by about 10 meV per Pd atom), fcc Pt and grey Sn.", "Our list of phases has no other structure of this formula, so none was compared.", "r²SCAN puts grey tin, the reference for Sn, about 0.1 eV per atom too far below white tin, the metal (against the real difference in Mehl et al., arXiv:2010.07168). So a metal's formation energy can be about 0.1 eV too high for each Sn atom, as our fit to measured intermetallics also finds, with a wide scatter. That changes its energy above the hull only where elemental Sn is a competing phase."], "caution": "Some of these results are doubtful; see the notes after them.", "values": {"formation_energy_eV_per_atom": -0.189, "energy_above_hull_meV_per_atom": 35, "cohesive_energy_eV_per_atom": 5.37, "band_gap_eV": 0.0, "states_at_fermi_level_per_eV_per_atom": 1.03, "unenhanced_sommerfeld_coefficient_mJ_per_K2_per_mol_of_atoms": 2.42, "density_g_per_cm3": 18.44, "volume_Å3_per_atom": 15.71, "magnetic_order": "none", "formation_energy_with_spin_orbit_eV_per_atom": -0.17, "band_gap_with_spin_orbit_eV": 0.0, "states_at_fermi_level_with_spin_orbit_per_eV_per_atom": 0.85, "dimensions_of_bonding": 3, "is_polar": false, "nearest_neighbours_Å": {"Pd–Pt": 2.79, "Pt–Pt": 2.79, "Pt–Sn": 2.81}, "neighbours": {"Pd": "12 Pt (8 at 2.79 and 4 at 2.83 Å) [cuboctahedron]", "Pt1": "8 Pt at 2.79 Å and 4 Pd at 2.83 Å [cuboctahedron]", "Pt2": "8 Pt at 2.81 Å and 4 Sn at 2.83 Å [cuboctahedron]", "Pt3": "2 Pd at 2.79 Å, 8 Pt (2 at 2.79, 2 at 2.81 and 4 at 2.83 Å) and 2 Sn at 2.81 Å [cuboctahedron]", "Sn": "12 Pt (8 at 2.81 and 4 at 2.83 Å) [cuboctahedron]"}, "shortest_distances_of_other_pairs_Å": {"Pd–Sn": 3.93, "Pd–Pd": 4.0, "Sn–Sn": 4.0}, "lowest_mixture_of_other_formulas": [{"formula": "Pt2PdSn", "space_group": "P4/mmm", "share_of_atoms": 0.5, "formation_energy_eV_per_atom": -0.448, "structure_is_from": "OQMD"}, {"formula": "Pt", "share_of_atoms": 0.5}], "energy_above_that_mixture_meV_per_atom": 35}, "structure": {"cell": {"a": 3.998, "c": 7.865}, "sites": [["Pd", "1a", 0, 0, 0], ["Pt", "1c", 0.5, 0.5, 0], ["Pt", "1d", 0.5, 0.5, 0.5], ["Pt", "4i", 0, 0.5, 0.2482], ["Sn", "1b", 0, 0, 0.5]], "relaxed_in": "r²SCAN", "before_relaxation": {"source": "a calculated one from the Alexandria database", "space_group": "P4/mmm", "cell": {"a": 4.01, "c": 8.015}, "sites": [["Pd", "1a", 0, 0, 0], ["Pt", "1c", 0.5, 0.5, 0], ["Pt", "1d", 0.5, 0.5, 0.5], ["Pt", "4i", 0, 0.5, 0.2475], ["Sn", "1b", 0, 0, 0.5]]}}, "notes_on_the_results": {"notes": ["No lower state came from starting with parallel or opposed spins.", "Spin–orbit coupling's change in the states at the Fermi level is so large that it may come from a sharp peak in the density of states, and is then unreliable."]}, "run_times": {"relaxation_and_ground_state": ["The learned potential PET-MAD, first guess at the structure, which DFT may not use (8 atoms): 17 s on 4 vCPUs (AMD EPYC).", "Our DFT code, r²SCAN single point, 18 runs (8 atoms): from 9 s (294 k-points, light settings) to 21 s (294 k-points, spin-polarised, light settings) on 4 vCPUs (AMD EPYC), summing to 4.7 min.", "Our DFT code, r²SCAN single point (16 atoms, 196 k-points, spin-polarised, light settings): 10 s on 16 vCPUs (AMD EPYC).", "Our DFT code, r²SCAN relaxation (8 atoms, 294 k-points, 4 steps): 17 s on 4 vCPUs (AMD EPYC).", "Our DFT code, r²SCAN relaxation (8 atoms, 810 k-points, 4 steps): 11 s on 16 vCPUs (AMD EPYC).", "Our DFT code, r²SCAN single point with band energies (8 atoms, 384 k-points, bands at 178 k-points): 23 s on 4 vCPUs (AMD EPYC).", "Our DFT code, r²SCAN single point with density of states (8 atoms, 144 k-points, 1,152-point k-mesh for the density of states): 18 s on 4 vCPUs (AMD EPYC).", "Our DFT code, r²SCAN+SOC single point with density of states (8 atoms, 144 k-points, 1,152-point k-mesh for the density of states): 22 s on 16 vCPUs (AMD EPYC).", "Together these used 35 vCPU-minutes."]}}